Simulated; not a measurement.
{"formula": "CsKSeS", "space_group": "P3m1", "property": "electric field gradients and quadrupole couplings", "method": {"name": "r²SCAN+rVV10", "program": "dft", "known_error": "In our tests on 74 crystals, 83 quadrupole couplings of various elements lay typically 10% from the measured ones, and within 25% four times in five, though small ones can be far off."}, "notes": ["The gradients are for atoms at rest. Vzz is the tensor's principal value of largest size. A coupling is the size of eQVzz/h, for the isotope's tabulated quadrupole moment Q (Stone, IAEA, INDC(NDS)-0833, 2021).", "The remaining notes are on the crystal's structure and ground state.", "The gap in r²SCAN+rVV10 is typically 20 to 30% too narrow, by our tests."], "values": {"sites": {"Cs": {"Vzz_1e21_V_per_m2": -2.58, "asymmetry": 0.0, "isotope": "133Cs", "quadrupole_coupling_size_MHz": 0.214, "highest_NQR_line_MHz": 0.046}, "K": {"Vzz_1e21_V_per_m2": 0.87, "asymmetry": 0.0, "Vzz_axis": "along c", "isotope": "39K", "quadrupole_coupling_size_MHz": 1.26, "highest_NQR_line_MHz": 0.632}, "Se": {"Vzz_1e21_V_per_m2": 64.1, "asymmetry": 0.0}, "S": {"Vzz_1e21_V_per_m2": 27.5, "asymmetry": 0.0, "isotope": "33S", "quadrupole_coupling_size_MHz": 46.1, "highest_NQR_line_MHz": 23.1}}}, "structure": {"cell": {"a": 5.229, "c": 6.238}, "sites": [["Cs", "1a", 0, 0, 0], ["K", "1b", "1/3", "2/3", 0.4724], ["Se", "1c", "2/3", "1/3", 0.6684], ["S", "1c", "2/3", "1/3", 0.3032]], "relaxed_in": "r²SCAN+rVV10", "starting_structure": "a calculated one from the Alexandria database"}, "ground_state": {"method": "r²SCAN+rVV10", "program": "dft", "energy_above_hull_meV_per_atom": 30, "magnetic_order": "none"}, "run_times": {"this_property": ["r²SCAN+rVV10 single point with electric field gradients (4 atoms, 288 k-points): 18 s on 4 vCPUs (Intel Xeon)."]}}